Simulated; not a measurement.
{"formula": "C30H28N2S16", "space_group": "P-1", "property": "orbital make-up of the electronic states", "method": {"name": "r²SCAN+rVV10, with Löwdin's projections of the states", "program": "our DFT code", "known_error": "In our tests on 61 crystals, our DFT code and VASP agreed within 0.05 eV on a centre and 1 point on a share nine times in ten, but another choice of orbitals often changes a share by 10 to 60% of itself, and typically moves a centre by 0.1 eV, or by 0.3 for an early metal's d and 0.7 for a metal's p."}, "notes": ["Our DFT code projects the states on free atoms' orbitals, made orthogonal by Löwdin's method, and our own script averages over energy, so counts and shares are approximate.", "A shell's centre is the mean energy of the middle 80% of its filled states, over all its element's atoms, and its marks are the means around their 10% and 90% points. Its count includes its share of the bonds, so a formally empty shell has one too.", "What a shell has below the lowest energy that is counted, as in the 2s bands of N, O and F, is left out, so its count can be short.", "Energies are from the valence-band top, and states are counted down to −12 eV. A shell may have gaps between its marks, so its centre is a mean and needn't be a level. Weight in a distant band can pull a mark far out, and the centre too.", "The shares of the highest filled and the lowest empty state are means over any states that are degenerate with them. Those within 0.3 eV can differ, since a flatter band nearby can outweigh that state.", "The rest of the states lies in shells that aren't named, such as most elements' outer s, or in no orbital, as between the atoms."], "caution": "The crystal's structure or ground state is in some doubt; see the notes after the results.", "values": {"filled_shells": {"C 2p": {"electrons_per_atom": 2.7, "centre_eV": -6.42, "lower_mark_eV": -9.6, "upper_mark_eV": -2.9}, "H 1s": {"electrons_per_atom": 0.6, "centre_eV": -6.87, "lower_mark_eV": -9.2, "upper_mark_eV": -4.3}, "N 2p": {"electrons_per_atom": 3.3, "centre_eV": -4.57, "lower_mark_eV": -8.8, "upper_mark_eV": -2.3}, "S 3p": {"electrons_per_atom": 3.8, "centre_eV": -4.53, "lower_mark_eV": -8.4, "upper_mark_eV": -1.6}}, "shares_within_0.3_eV_of_the_valence_band_top_percent": {"S 3p": 60, "C 2p": 35, "H 1s": 1, "the rest": 4}, "shares_within_0.3_eV_of_the_conduction_band_bottom_percent": {"C 2p": 72, "N 2p": 19, "S 3p": 4, "H 1s": 1, "the rest": 5}, "shares_of_the_highest_filled_state_percent": {"S 3p": 60, "C 2p": 36, "H 1s": 1, "the rest": 3}, "shares_of_the_lowest_empty_state_percent": {"C 2p": 71, "N 2p": 20, "S 3p": 4, "H 1s": 1, "the rest": 5}}, "structure": {"cell": {"a": 7.406, "b": 7.677, "c": 17.17, "alpha": 89.41, "beta": 80.83, "gamma": 73.08}, "sites": [["C", "2i", -0.0038, 0.2908, 0.0579], ["C", "2i", 0.0517, 0.4015, 0.9996], ["C", "2i", 0.0509, 0.9895, 0.1211], ["C", "2i", 0.0987, 0.1072, 0.0565], ["C", "2i", 0.0998, 0.6935, 0.459], ["C", "2i", 0.1042, 0.2198, 0.2295], ["C", "2i", 0.1442, 0.4715, 0.7209], ["C", "2i", 0.1973, 0.3472, 0.2115], ["C", "2i", 0.2528, 0.0417, 0.9958], ["C", "2i", 0.2967, 0.1611, 0.9398], ["C", "2i", 0.3076, 0.3345, 0.7011], ["C", "2i", 0.3509, 0.8485, 0.3657], ["C", "2i", 0.4249, 0.5087, 0.1115], ["C", "2i", 0.4482, 0.9739, 0.3512], ["C", "2i", 0.5059, 0.7802, 0.5435], ["H", "2i", 0.0434, 0.2706, 0.5061], ["H", "2i", 0.0999, 0.9655, 0.8524], ["H", "2i", 0.0888, 0.8464, 0.1021], ["H", "2i", 0.1234, 0.6501, 0.8956], ["H", "2i", 0.1144, 0.5874, 0.4147], ["H", "2i", 0.2036, 0.6486, 0.4989], ["H", "2i", 0.3386, 0.9, 0.9919], ["H", "2i", 0.3159, 0.5393, 0.0734], ["H", "2i", 0.3549, 0.8528, 0.5622], ["H", "2i", 0.4154, 0.1123, 0.8915], ["H", "2i", 0.4033, 0.6212, 0.1536], ["H", "2i", 0.4336, 0.5142, 0.9237], ["H", "2i", 0.4386, 0.1669, 0.5114], ["H", "2i", 0.4783, 0.3644, 0.4649], ["N", "2i", 0.1999, 0.3376, 0.9411], ["S", "2i", 0.0763, 0.5704, 0.247], ["S", "2i", 0.1158, 0.9034, 0.4136], ["S", "2i", 0.1279, 0.7037, 0.7149], ["S", "2i", 0.1934, 0.9915, 0.1998], ["S", "2i", 0.3203, 0.1028, 0.705], ["S", "2i", 0.3578, 0.2039, 0.3792], ["S", "2i", 0.4305, 0.2992, 0.1615], ["S", "2i", 0.4692, 0.6264, 0.3281]], "relaxed_in": "r²SCAN+rVV10", "starting_structure": "a measured one from the Crystallography Open Database"}, "ground_state": {"method": "r²SCAN+rVV10", "program": "our DFT code", "energy_above_hull_meV_per_atom": 217, "magnetic_order": "none"}, "notes_on_the_results": {"notes": ["The remaining notes are on the crystal's structure and ground state.", "In our tests on crystals of molecules, so narrow a gap in r²SCAN+rVV10 was typically 25 to 40% narrower than HSE06's, which may itself be too narrow."]}, "run_times": {"this_property": ["Our DFT code, r²SCAN+rVV10 single point with density of states (76 atoms, 48 k-points, 256-point k-mesh for the density of states): 9.0 min on 16 vCPUs (Intel Xeon)."]}}